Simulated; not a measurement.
{"formula": "CsSbSe2", "space_group": "P2_1/c", "property": "relaxed structure and ground state", "method": {"name": "r²SCAN+D4", "program": "dft", "in_general": "The crystal is relaxed with density functional theory in a plane-wave PAW code, using r²SCAN+D4, with spin. That is r²SCAN, a meta-GGA functional, with the D4 correction for dispersion forces. DFT starts from a learned potential's guess (PET-MAD or PET-OMat) where that lies near the starting structure, and from the starting structure too where the guess goes far. A few collinear magnetic orders are tried wherever a moment survives, and the relaxation keeps the starting symmetry unless such an order lowers it. All this is at 0 K, for perfectly ordered crystals, without zero-point energy, spin–orbit coupling or a Hubbard U. D4 adds an attraction between pairs of atoms, whose strength goes by their elements, their numbers of neighbours and their estimated charges, and a term for triples. For many elements the pairs' strength can change abruptly with the number of neighbours, which put steps of up to 40 meV per atom in the energies of their measured crystals as we scaled the cells. Such steps turned up with Be, Na, Mg, K, Ca, Cr, Mn, Fe, Co, Ni, Rb, Sr, Tc, Ru, Pd, In, Sn, Cs, Ba, Eu, Re, Os, Tl and Pb, though seldom with some of them. Smaller ones, of up to about 7 meV per atom, also turned up with some of the other elements, most often Mo and W."}, "notes": ["The dispersion term of r²SCAN+D4 can change abruptly with an atom's number of neighbours. As we scaled measured crystals' cells, this put steps of up to 5 meV per atom in the energies of some with Cs. We didn't check this crystal or its elements' references for such a step. One could make its cell and energy wrong."], "structure": {"cell": {"a": 7.702, "b": 10.228, "c": 7.476, "beta": 102.4}, "sites": [["Cs", "4e", 0.162, 0.5628, 0.2872], ["Sb", "4e", 0.4088, 0.167, 0.3649], ["Se", "4e", 0.1781, 0.2477, 0.5448], ["Se", "4e", 0.3212, 0.5708, 0.7988]], "relaxed_in": "r²SCAN+D4", "starting_structure": "a measured one from the Crystallography Open Database", "before_relaxation": {"space_group": "P2_1/c", "cell": {"a": 15.47, "b": 10.161, "c": 7.422, "beta": 102.07}, "sites": [["Cs", "4e", 0.1638, 0.061, 0.2057], ["Cs", "4e", 0.3268, 0.5705, 0.2808], ["Sb", "4e", 0.0443, 0.6689, 0.1373], ["Sb", "4e", 0.4498, 0.1643, 0.3532], ["Se", "4e", 0.0854, 0.0627, 0.7108], ["Se", "4e", 0.1523, 0.7426, 0.9416], ["Se", "4e", 0.3315, 0.2482, 0.0303], ["Se", "4e", 0.4061, 0.5771, 0.8084]]}}, "values": {"volume_Å3_per_atom": 35.95, "density_g_per_cm3": 4.76, "formation_energy_eV_per_atom": -0.828, "band_gap_eV": 1.57, "least_direct_gap_eV": 1.78, "magnetic_order": "none"}, "measured": ["Measured at an unlisted temperature: a = 15.470 Å, b = 10.161 Å, c = 7.422 Å and β = 77.93° (Doklady Akademii Nauk SSSR 252, 872, 1980; COD 1540205). The relaxed volume is 0.8% larger. The relaxed crystal is more symmetric than the measured one: its cell's shape differs by strains of up to 0.8%, and its atoms are displaced by up to 0.16 Å. The measured crystal has twice as many atoms in its primitive cell."], "notes_on_the_results": {"notes": ["Relaxed CsSbSe₂: space group P2_1/c, 16 atoms in the primitive cell, 35.95 Å³ per atom, 4.76 g/cm³", "The crystal began in space group P2_1/c with 32 atoms in the primitive cell, and ended within 0.03 Å of this higher symmetry.", "Neighbours: Cs has 9 Se at 3.67 to 4.38 Å and 1 Sb at 3.87 Å. Sb has 4 Se at 2.54 to 3.06 Å [SbSe₄, with angles of 88 to 176°]. Se1 has 2 Sb at 2.58 and 2.80 Å (99° apart) and 4 Cs at 3.67 to 3.74 Å. Se2 has 2 Sb at 2.54 and 3.06 Å (92° apart) and 5 Cs at 3.76 to 4.38 Å.", "DFT ends in this structure both from the starting structure and from a learned potential's guess.", "Formation energy: −0.828 eV per atom, from bcc Cs (space group Im-3m), rhombohedral Sb (space group R-3m) and trigonal Se (space group P3_121).", "Magnetism: no moments survive from a start with parallel spins.", "Band gap (r²SCAN+D4): 1.57 eV, indirect, from a point near k = (0.02, 0, 0.36) to the zone-boundary point k = (0.5, 0, 0). The least direct gap is 1.78 eV, at the zone-boundary point k = (0.5, 0, 0). Here k is in the reciprocal axes of the conventional cell."]}, "run_times": {"this_calculation": ["The learned potential PET-MAD, first guess at the structure, which DFT may not use (32 atoms): 12 s on 4 vCPUs (AMD EPYC).", "r²SCAN+D4 single point, 2 runs (32 atoms, 12 k-points, spin-polarised): 25 to 26 s each on 16 vCPUs (Intel Xeon).", "r²SCAN+D4 single point (16 atoms, 16 k-points, spin-polarised): 15 s on 4 vCPUs (AMD EPYC).", "r²SCAN+D4 relaxation, 6 runs: from 11 s (16 atoms, 16 k-points, 8 steps) to 45 s (32 atoms, 12 k-points, 10 steps) on 16 vCPUs, summing to 2.0 min.", "r²SCAN+D4 single point with band energies, 2 runs (16 atoms, 16 k-points): 8 s (bands at 28 k-points) and 26 s (bands at 71 k-points) on 16 vCPUs.", "Together these used 57 vCPU-minutes."]}}